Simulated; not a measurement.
{"series": "A molecule breaks one of a surface atom's bonds (the etchant: Cl₂; the proton's relay: none; the surface: Si(100)-(2×1), with one Cl on each dimer atom; the site: 1; the atom's end groups: Cl; the atom's bonds to the solid: 3; the strain, in %: 2; the kind of bond: one to the solid)", "what_changes": "the bond", "about": "These values are gathered from the members' own records, and the series may have further members that aren't given here. A pair of members is compared in the methods that have both. The methods disagree on it if two put it in opposite orders, each by more than any stated margin, and it's otherwise too close to tell if one is within that margin. Signs are counted likewise. A percentage is null where the mean size is within the margin. Agreement between methods doesn't show that they're right.", "quantities": [{"quantity": "the adsorption energy, in eV", "methods_and_checks": [{"for": ["to *Si (a back bond)"], "about": "Plane-wave PAW DFT on slabs in VASP 6.6.1, with no zero-point terms. A learned potential proposed the structures, r²SCAN+rVV10 converged them, and any other method is a single point on those. Where 17 saddles from the same search were set against experiments, mostly for small molecules on silicon and metals, r²SCAN+rVV10's energy from the gas was off by 0.38 eV on average (70% of their mean size), and too low in 16. Against seven measured activation energies of eliminations from silanes, halodisilanes and germanes in the gas, r²SCAN+rVV10 with zero-point terms was off by 0.18 eV on average (8%), and missed our mark on the changes between like reactions (0.28 eV off, or about 100% of their mean size). On those molecules ωB97M-V (7%) and CCSD(T) (5%) met our marks. The highest step of one atom's removal didn't predict the measured activation energies of eight whole etches of Si and SiO₂, and missed our mark. Three of those, all by halogens or their atoms, had a stage for which no path to a stable product was found, and the other five were off by 0.8 eV on average (about 80%). These checks, and any counts of repeated searches, are from calculations in our DFT code, another code. The quickest 26 of 28 steps that were searched afresh in both codes had the same sort of outcome, though in one a search found only a part of the path. Their r²SCAN+rVV10 barriers and other energies differed by a mean 0.018 eV (under 2%), and by at most 0.05 eV but for two reaction energies (0.13 and 0.28 eV), whose searches probably found different products. The other 2 weren't compared. RPBE has no dispersion term, so can put a state that dispersion binds, as it does a large adsorbed molecule, far too high. The methods' agreement is therefore also counted without it."}, {"for": ["to *SiCl (a dimer bond)"], "about": "Plane-wave PAW DFT on slabs in VASP 6.6.1, with no zero-point terms. A learned potential proposed the structures, r²SCAN+rVV10 converged them, and any other method is a single point on those. Where 17 saddles from the same search were set against experiments, mostly for small molecules on silicon and metals, r²SCAN+rVV10's energy from the gas was off by 0.38 eV on average (70% of their mean size), and too low in 16. Against seven measured activation energies of eliminations from silanes, halodisilanes and germanes in the gas, r²SCAN+rVV10 with zero-point terms was off by 0.18 eV on average (8%), and missed our mark on the changes between like reactions (0.28 eV off, or about 100% of their mean size). On those molecules ωB97M-V (7%) and CCSD(T) (5%) met our marks. The highest step of one atom's removal didn't predict the measured activation energies of eight whole etches of Si and SiO₂, and missed our mark. Three of those, all by halogens or their atoms, had a stage for which no path to a stable product was found, and the other five were off by 0.8 eV on average (about 80%). These checks, and any counts of repeated searches, are from calculations in our DFT code, another code. The quickest 26 of 28 steps that were searched afresh in both codes had the same sort of outcome, though in one a search found only a part of the path. Their r²SCAN+rVV10 barriers and other energies differed by a mean 0.018 eV (under 2%), and by at most 0.05 eV but for two reaction energies (0.13 and 0.28 eV), whose searches probably found different products. The other 2 weren't compared. RPBE has no dispersion term, so can put a state that dispersion binds, as it does a large adsorbed molecule, far too high. The methods' agreement is therefore also counted without it. A value “on a cluster” is a hybrid's on the slab, corrected to the named method on a cluster that is cut from it, and so isn't independent of that hybrid's."}], "members": [{"member": "to *Si (a back bond)", "note": "Its own record lists a doubt. A search for the etchant's first reaction there has a record of its own.", "r²SCAN+rVV10": -0.18, "HSE06-D3(BJ)": -0.18, "rev-vdW-DF2": -0.17, "RPBE": 0.11}]}, {"quantity": "the reaction energy, in eV", "methods_and_checks": [{"for": ["to *Si (a back bond)"], "about": "Plane-wave PAW DFT on slabs in VASP 6.6.1, with no zero-point terms. A learned potential proposed the structures, r²SCAN+rVV10 converged them, and any other method is a single point on those. Where 17 saddles from the same search were set against experiments, mostly for small molecules on silicon and metals, r²SCAN+rVV10's energy from the gas was off by 0.38 eV on average (70% of their mean size), and too low in 16. Against seven measured activation energies of eliminations from silanes, halodisilanes and germanes in the gas, r²SCAN+rVV10 with zero-point terms was off by 0.18 eV on average (8%), and missed our mark on the changes between like reactions (0.28 eV off, or about 100% of their mean size). On those molecules ωB97M-V (7%) and CCSD(T) (5%) met our marks. The highest step of one atom's removal didn't predict the measured activation energies of eight whole etches of Si and SiO₂, and missed our mark. Three of those, all by halogens or their atoms, had a stage for which no path to a stable product was found, and the other five were off by 0.8 eV on average (about 80%). These checks, and any counts of repeated searches, are from calculations in our DFT code, another code. The quickest 26 of 28 steps that were searched afresh in both codes had the same sort of outcome, though in one a search found only a part of the path. Their r²SCAN+rVV10 barriers and other energies differed by a mean 0.018 eV (under 2%), and by at most 0.05 eV but for two reaction energies (0.13 and 0.28 eV), whose searches probably found different products. The other 2 weren't compared. RPBE has no dispersion term, so can put a state that dispersion binds, as it does a large adsorbed molecule, far too high. The methods' agreement is therefore also counted without it."}, {"for": ["to *SiCl (a dimer bond)"], "about": "Plane-wave PAW DFT on slabs in VASP 6.6.1, with no zero-point terms. A learned potential proposed the structures, r²SCAN+rVV10 converged them, and any other method is a single point on those. Where 17 saddles from the same search were set against experiments, mostly for small molecules on silicon and metals, r²SCAN+rVV10's energy from the gas was off by 0.38 eV on average (70% of their mean size), and too low in 16. Against seven measured activation energies of eliminations from silanes, halodisilanes and germanes in the gas, r²SCAN+rVV10 with zero-point terms was off by 0.18 eV on average (8%), and missed our mark on the changes between like reactions (0.28 eV off, or about 100% of their mean size). On those molecules ωB97M-V (7%) and CCSD(T) (5%) met our marks. The highest step of one atom's removal didn't predict the measured activation energies of eight whole etches of Si and SiO₂, and missed our mark. Three of those, all by halogens or their atoms, had a stage for which no path to a stable product was found, and the other five were off by 0.8 eV on average (about 80%). These checks, and any counts of repeated searches, are from calculations in our DFT code, another code. The quickest 26 of 28 steps that were searched afresh in both codes had the same sort of outcome, though in one a search found only a part of the path. Their r²SCAN+rVV10 barriers and other energies differed by a mean 0.018 eV (under 2%), and by at most 0.05 eV but for two reaction energies (0.13 and 0.28 eV), whose searches probably found different products. The other 2 weren't compared. RPBE has no dispersion term, so can put a state that dispersion binds, as it does a large adsorbed molecule, far too high. The methods' agreement is therefore also counted without it. A value “on a cluster” is a hybrid's on the slab, corrected to the named method on a cluster that is cut from it, and so isn't independent of that hybrid's."}], "members": [{"member": "to *Si (a back bond)", "note": "Its own record lists a doubt. A search for the etchant's first reaction there has a record of its own.", "r²SCAN+rVV10": -1.79, "HSE06-D3(BJ)": -1.66, "rev-vdW-DF2": -1.68, "RPBE": -0.3}]}]}